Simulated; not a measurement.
{"formula": "Na3CdIn3Cl8", "space_group": "R-3m", "property": "band gap", "method": {"name": "HSE06, without phonons or spin–orbit coupling, but for the values that name the coupling", "program": "dft", "known_error": "In our tests on 31 oxides and halides of Zn, Cd, Ga, In, Ge, Sn or Sb, HSE06's gap was nearly always narrower than the measured one, by 0.55 eV on average."}, "notes": ["Coordinates of k are in the reciprocal axes of the conventional cell."], "values": {"band_gap_eV": 3.1, "gap_type": "indirect", "valence_top_at": "zone-boundary point k = (0, 0, 1.5)", "conduction_bottom_at": "Γ", "least_direct_gap_eV": 3.54, "least_direct_gap_at": "zone-boundary point k = (0, 0, 1.5)", "band_gap_with_spin_orbit_eV": 3.08}, "structure": {"cell": {"a": 7.965, "c": 22.285}, "sites": [["Na", "9d", 0.5, 0, 0.5], ["Cd", "3b", 0, 0, 0.5], ["In", "9e", 0.5, 0, 0], ["Cl", "6c", 0, 0, 0.236], ["Cl", "18h", 0.1586, 0.8414, 0.5671]], "relaxed_in": "r²SCAN+rVV10", "starting_structure": "a calculated one from the Alexandria database"}, "ground_state": {"method": "r²SCAN+rVV10", "program": "dft", "energy_above_hull_meV_per_atom": 50, "band_gap_eV": 2.57, "magnetic_order": "none"}, "notes_on_the_results": {"notes": ["The gap with spin–orbit coupling is HSE06's, less the 0.02 eV that the coupling takes from the gap in r²SCAN on this structure."]}, "run_times": {"this_property": ["HSE06 single point with band energies (15 atoms, 25 k-points, bands at 4 k-points): 33 s on 16 vCPUs (Intel Xeon).", "r²SCAN single point, 2 runs (15 atoms): 7 s (25 k-points) and 13 s (100 k-points) on 4 vCPUs (Intel Xeon).", "r²SCAN single point with band energies (15 atoms, 25 k-points, bands at 38 k-points): 9 s on 16 vCPUs (Intel Xeon).", "r²SCAN single point with band energies (15 atoms, 25 k-points, bands at 13 k-points): 14 s on 4 vCPUs (Intel Xeon).", "r²SCAN+SOC single point with band energies (15 atoms, 25 k-points, with a search for the band edges over many further k-points): 14 s on 16 vCPUs (Intel Xeon).", "Together these used 17 vCPU-minutes.", "Of these, the runs added for a study of the band edges with spin–orbit coupling (methods run: r²SCAN, r²SCAN+SOC) used 8.4 vCPU-minutes.", "A calculation may also rest on runs that weren't added for it."]}}